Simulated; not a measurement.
{"formula": "YMg", "space_group": "Pm-3m", "property": "the elastic constants, and the bulk, shear and Young's moduli", "method": {"name": "small strains, starting from the crystal as relaxed in BEEF-vdW", "program": "VASP 6.6.1", "run_in": "BEEF-vdW", "as_run": ["VASP strained the relaxed crystal, in BEEF-vdW."], "in_general": "The cell is strained slightly along each independent direction, its atoms are relaxed, and the elastic constants are read from the stresses, in the ground state's own method and magnetic order. The moduli are Hill's means for a dense polycrystal at 0 K. They say how a perfect crystal gives at first, and nothing of when it yields or breaks. Our DFT code, VASP or ABINIT gives the forces and stresses, and our own scripts fit the constants to them. Outside our DFT code they also relax the atoms, and they correct VASP's stress for its cutoff."}, "notes": ["VASP strained the relaxed crystal, in BEEF-vdW."], "caution": "Some of these results are doubtful; see the notes after them.", "structure": {"cell": {"a": 3.804}, "sites": [["Y", "1a", 0, 0, 0], ["Mg", "1b", 0.5, 0.5, 0.5]], "relaxed_in": "BEEF-vdW", "starting_structure": "a measured one from the Crystallography Open Database"}, "values": {"bulk_modulus_in_GPa": 43, "shear_modulus_in_GPa": 22, "Young's_modulus_in_GPa": 57}, "notes_on_the_results": {"notes": ["Elastic constants in GPa (atoms relaxed under strains of about 2%): C₁₁ = 55.8, C₁₂ = 36.9, C₄₄ = 39.3.", "A polycrystal, by Hill's mean: bulk modulus 43.2 GPa, shear modulus 22.4 GPa, Young's modulus 57.2 GPa, Poisson's ratio 0.28. The crystal is so anisotropic that the mean is only a rough guide, since Reuss's and Voigt's bounds put the shear modulus between 17.4 and 27.4 GPa."]}, "run_times": {"this_calculation": ["The learned potential PET-OMat, finite-difference Hessian to precondition DFT's relaxation, 2 runs (2 atoms): 1 s each on 4 vCPUs (AMD EPYC).", "VASP, BEEF-vdW relaxation in a fixed cell for the elastic constants, 2 runs (2 atoms, 22×22×22 k-mesh, 1 step): 2.1 to 3.6 min each on 16 vCPUs.", "Together these used 91 vCPU-minutes."]}}